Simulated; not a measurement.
{"formula": "Fe3Ni2Pd2", "space_group": "Cmmm", "property": "magnetic ground state among collinear orders", "method": {"name": "r²SCAN", "program": "dft", "known_error": "On metals of V to Ni other than oxides and halides in our tests, it told rightly whether a magnet has a net moment or is an antiferromagnet in 82 of 96, made strong magnets' net moments 14% too large on average, and gave moments to 13 of 22 that have no magnetic order. Its competing phases and elements may have used any of our builds. Put on one zero, their energies agreed within 0.13 meV per atom in nine of ten, but about one magnetic run in fifty ended in another state."}, "notes": ["The moments are spins alone, and a site's is that within a sphere whose radius is about 0.4 of its atom's shortest bond.", "A label such as Fe1 counts that element's sites, in the structure's order.", "Moments that are too large can reverse the polarisation's sign, as they do in iron.", "r²SCAN puts the magnetic metals Cr, Fe and Co too low in energy beside many of their compounds, so one that has been made can seem unstable, most of all where that element is among its competing phases.", "In our tests r²SCAN made most magnetic metals' net moments too large, a few by over half. A weak moment can be several times too large, and even a large one may not be real."], "caution": "Some of these results are doubtful; see the notes after them.", "values": {"magnetic_order": "ferromagnetic", "kind_of_order_is_decided_in_this_method": true, "net_moment_μB_per_formula_unit": 11.43, "magnetisation_T": 1.49, "site_moments_μB": {"Fe1": 3.29, "Fe2": 3.2, "Ni": 0.83, "Pd": 0.35}, "spin_polarisation_at_fermi_level_percent": -59, "list_of_orders": [{"order": "parallel spins", "energy_meV_per_magnetic_atom": 0}, {"order": "spins opposed in none of the Fe1–Fe1 pairs at 2.65 Å, all of the Fe1–Fe2 pairs at 2.92 Å, none of the Fe1–Fe1 pairs at 3.72 Å and none of the Fe2–Fe2 pairs at 3.74 Å", "energy_meV_per_magnetic_atom": 47}, {"order": "spins opposed in none of the Fe1–Fe1 pairs at 2.65 Å, none of the Fe1–Fe2 pairs at 2.92 Å, none of the Fe1–Fe1 pairs at 3.72 Å and all of the Fe2–Fe2 pairs at 3.74 Å", "energy_meV_per_magnetic_atom": 69}, {"order": "spins opposed in all of the Fe1–Fe1 pairs at 2.65 Å, all of the Fe1–Fe2 pairs at 2.92 Å, all of the Fe1–Fe1 pairs at 3.72 Å and half of the Fe2–Fe2 pairs at 3.74 Å", "energy_meV_per_magnetic_atom": 132}]}, "structure": {"cell": {"a": 3.717, "b": 18.181, "c": 2.645}, "sites": [["Fe", "2a", 0, 0, 0], ["Fe", "4i", 0, 0.1609, 0], ["Ni", "4j", 0, 0.2879, 0.5], ["Pd", "4j", 0, 0.4247, 0.5]], "relaxed_in": "r²SCAN", "starting_structure": "a calculated one from the Alexandria database"}, "ground_state": {"method": "r²SCAN", "program": "dft", "energy_above_hull_meV_per_atom": 97}, "notes_on_the_results": {"notes": ["By their coarse meshes of k-points, the list's energies can be several meV off.", "The polarisation is averaged over about 0.1 eV, and is negative since it favours the minority spin.", "This is the lowest state found from 15 collinear starts. The list's distances and energies, per Fe or Ni atom, are from rougher runs with fewer k-points, on the structure relaxed from parallel spins. With the two compared states relaxed and with the full k-points, the best other state lies 44 meV per Fe or Ni atom higher. The list leaves out further states, from +94 up."]}}